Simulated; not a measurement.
{"formula": "ScTi2Al", "space_group": "Cmcm", "property": "magnetic ordering temperature, exchange couplings and magnons", "method": {"name": "r²SCAN linear response, with a classical Monte Carlo", "program": "The DFT code and UppASD 6.0.2"}, "notes": ["The spins are turned slightly, with all the electrons free to relax, and the energy is mapped on E = −Σ J e·e over pairs of unit vectors, so a positive J favours parallel spins.", "The Curie–Weiss temperature is much rougher than an ordering temperature, and can have the wrong sign where couplings compete.", "A coupling's neighbours are the number of such pairs that an atom of its first site has, on average.", "An element's sites are numbered as they come in the structure."], "caution": "Some of these results are doubtful; see the notes after them.", "structure": {"cell": {"a": 3.24, "b": 20.705, "c": 4.536}, "sites": [["Sc", "4c", 0, 0.2011, 0.25], ["Ti", "4c", 0, 0.5707, 0.25], ["Ti", "4c", 0, 0.9561, 0.25], ["Al", "4c", 0, 0.345, 0.25]], "relaxed_in": "r²SCAN", "starting_structure": "a calculated one from the Alexandria database"}, "values": {"neel_temperature_K": null, "mean_field_temperature_K": 469, "curie_weiss_temperature_K": -218, "model_keeps_the_order": true, "magnon_bandwidth_meV": 286, "fastest_magnon_speed_km_per_s": 89, "slowest_magnon_speed_km_per_s": 37, "mean_spins_with_what_they_induce_μB": {"Ti1": 1.2}, "chief_couplings": [{"pair": "Ti1–Ti1", "distance_Å": 3.24, "neighbours": 2, "spins": "opposed", "J_meV": -25.9}, {"pair": "Ti1–Ti1", "distance_Å": 3.7, "neighbours": 2, "spins": "parallel", "J_meV": -5.6}, {"pair": "Ti1–Ti1", "distance_Å": 4.54, "neighbours": 2, "spins": "parallel", "J_meV": 18.4}, {"pair": "Ti1–Ti1", "distance_Å": 4.92, "neighbours": 4, "spins": "opposed", "J_meV": -5.4}, {"pair": "Ti1–Ti1", "distance_Å": 5.57, "neighbours": 4, "spins": "opposed", "J_meV": -3.4}, {"pair": "Ti1–Ti1", "distance_Å": 7.41, "neighbours": 2, "spins": "parallel", "J_meV": 2.4}, {"pair": "Ti1–Ti1", "distance_Å": 7.93, "neighbours": 2, "spins": "parallel", "J_meV": 2.3}, {"pair": "Ti1–Ti1", "distance_Å": 7.93, "neighbours": 2, "spins": "opposed", "J_meV": 1.5}]}, "ground_state": {"method": "r²SCAN", "program": "dft", "energy_above_hull_meV_per_atom": 76, "magnetic_order": "antiferromagnetic"}, "notes_on_the_results": {"notes": ["In this calculation it is a metal.", "All of one atom's couplings add up to: Ti1 +124 meV. In such a sum each counts as positive where it favours this order. The model fades them out between 12 and 24 Å, and each sum is of the faded ones, though the chief couplings are given whole. Pairs that the crystal's symmetry relates have different couplings in this order, which no Heisenberg model on a rigid lattice would give. The couplings are therefore averaged for all but the magnons, and then add up to: Ti1 +121 meV. In the model, parallel spins lie 89 meV per spin above this order, with the structure held.", "This order isn't quite stable in the model, but cooling it in UppASD finds nothing that is lower by a thousandth of its energy.", "In a classical Monte Carlo (UppASD) it orders at 129 K, against 469 K in mean field. In two directions or three the order has next to no stiffness against a slow twist, since its couplings are weak there, or cancel. The Monte Carlo's figure then rests on what little holds the order together, and on the shape of the sample that was simulated, so it isn't given as a value. Whether and where the real crystal orders would also depend on quantum fluctuations and on the anisotropy, which is left out.", "The magnons are from linear spin-wave theory without anisotropy. The higher magnons would be broadened by the electrons' spin flips. The model holds these small moments at a fixed size, so its magnons may be far off.", "The response is on a k-mesh of 320 points, with a smearing of 0.1 eV.", "A metal's distant couplings converge slowly. In our test on 142 metals of up to 16 atoms, by the force theorem, a k-mesh 1.5 times as fine, with the couplings faded out by 36 Å, changed the mean-field temperature by a median 1%. It changed those stiffnesses and magnon speeds that we would give as values by a median 3%, and one in ten by over 14%, and it reversed the order's stability against small turns in 9 of the metals.", "The remaining notes are on the crystal's structure and ground state.", "Only some starts reach its moments, and DFT often gives such a metal moments that the real one lacks, so this one's may not be real.", "In its magnetic order, a distortion strains the crystal by up to 0.2% and shifts atoms by up to 0.02 Å, which is averaged out in the structure that is given."]}, "run_times": {"this_property": ["r²SCAN single point (16 atoms, 48 k-points, spin-polarised, light settings): 32 s on 4 vCPUs (Intel Xeon).", "r²SCAN single point with exchange couplings (16 atoms, 320 k-points, spin-polarised): 34 min on 16 vCPUs (Intel Xeon).", "UppASD, classical Heisenberg Monte Carlo temperature scan with the model's ground state and spin waves (4 spins and 1,532 couplings per cell, supercells of some thousands of spins): 17 min on 2 vCPUs (AMD EPYC).", "Together these used 9.6 vCPU-hours."]}}